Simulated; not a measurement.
{"material": "ScAu on Ge(111)", "family": "metallic compounds on silicon and germanium", "design": {"semiconductor": "Ge", "face": "(111)", "contact": "ScAu"}, "name": "ScAu on Ge(111)", "semiconductor": "Ge", "semiconductor_face": "(111)", "contact": "ScAu", "contact_structure": "relaxed from COD 1510291", "contact_space_group": "Pm-3m", "spin": "none, so any magnetic order is left out", "terminating_element": null, "segregated_element": null, "method": "Periodic cells of alternating semiconductor and contact, each with two interfaces and its own orientation of the contact, which takes the strain. The learned potential PET-MAD chose each cell's endings and arrangement. Our DFT code then relaxed all but the semiconductor's middle in r²SCAN (PAW, 480 eV). A barrier joins r²SCAN's Fermi level to the bulk's HSE06 band edges through the electrostatic potential in that middle, with spin–orbit coupling in the valence edge. It and the interface energy are means of the cell's two interfaces. The interface energy is against the bulk semiconductor and the strained contact, whose strain energy is the learned potential's, at the chemical potentials given, which are in the middle of any range that is left free, and against the pure element for any added atoms. That with no reservoir has each cell at the potentials that favour it least, of those that the two crystals allow. A relaxation has settled once its forces are under 0.12 eV/Å and the next step promises under 0.03 eV, or once they are under 0.35 eV/Å and two steps have gained under 0.03 eV.", "check_against_measurements": {"summary": "This method failed its comparison with measurements on such contacts. Against published barriers of 12 compound contacts on Si and Ge, half of them sputtered nitrides and most with one reading, it was 0.30 eV off (root mean square). The difference between two contacts was 0.36 eV off, which is worse than the 0.26 eV of predicting none, and had the right sign in only 7 of 18 pairs that differ by 0.2 eV or more. Three of the nitrides, including the worst miss, had an amorphous layer at the interface, which the calculation lacks, but it fails without them too. SiGe and interface energies are unchecked. So these values are this method's, and aren't known to be a real contact's.", "properties": {}}, "known_limit": "In the comparison with measurements, six of the seven contacts on Ge whose electron barriers were calculated under 0.35 eV measure 0.49 to 0.60 eV. So a low calculated electron barrier on Ge, or a high one for holes, is probably not a real contact's.", "notes": ["every interface is clean and at 0 K; the search lets the outer 3 to 4 Å of each crystal mix, which for a reactive metal can take up most or all of the contact, as that may be only 11 Å thick", "the search is short and can miss the lowest arrangement, and the barriers have no image lowering or band bending", "the k-mesh is shifted to leave out the zone's centre, so states at a band's very edge aren't sampled; a negative barrier means that the Fermi level lies in the band, and its size is rough", "VASP supplied the band edges' small steps from the k-mesh to the true extrema, and the spin–orbit shift"], "caution": "Some of these results are doubtful; see the notes after them.", "electron_barrier_eV": 0.19, "hole_barrier_eV": 0.47, "hse06_band_gap_eV": 0.65, "interface_energy_J_per_m2": 0.01, "interface_energy_with_no_reservoir_J_per_m2": 0.81, "values_are": "means over the cells", "cells_without_a_result": 0, "barrier_standard_error_eV": 0.07, "barrier_standard_error_is": "from the 0.14 eV by which such a contact's cells usually scatter", "chemical_potentials_against_the_elements_eV": {"Ge": 0.0, "Sc": -0.88, "Au": -0.88}, "cells": [{"contact_face": "(111)", "contact_strains_percent": [-3.2, -3.2], "area_angstrom2": 55.8, "formula": "Au18Ge55Sc25", "electron_barrier_eV": 0.17, "hole_barrier_eV": 0.49, "interface_energy_J_per_m2": -0.24, "rough_electron_barriers_at_the_semiconductors_upper_and_lower_faces_from_the_field_in_its_middle_eV": [0.07, 0.26], "depth_of_the_deepest_atom_whose_bonding_differs_from_the_bulks_angstrom": 4.1, "k_mesh": [4, 4, 1], "largest_force_eV_per_angstrom": 0.117, "relaxation_settled": true, "thickest_mixed_layer_angstrom": 2.0, "contact_atoms": 43, "contact_atoms_over_3.6_angstrom_from_the_semiconductors": 20, "structure_from_the_learned_potential": {"lattice_angstrom": [[8.027, 0.0, 0.0], [-4.013, 6.951, 0.0], [-1.739, -3.48, 37.077]], "species": ["Au", "Au", "Au", "Sc", "Sc", "Sc", "Au", "Au", "Au", "Ge", "Sc", "Sc", "Ge", "Ge", "Ge", "Sc", "Sc", "Sc", "Ge", "Ge", "Ge", "Ge", "Ge", "Ge", "Ge", "Ge", "Ge", "Ge", "Ge", "Ge", "Ge", "Ge", "Ge", "Ge", "Ge", "Ge", "Ge", "Ge", "Ge", "Ge", "Ge", "Ge", "Ge", "Ge", "Ge", "Ge", "Ge", "Ge", "Ge", "Ge", "Ge", "Ge", "Ge", "Ge", "Ge", "Ge", "Ge", "Ge", "Ge", "Ge", "Ge", "Ge", "Ge", "Ge", "Ge", "Ge", "Sc", "Sc", "Sc", "Ge", "Ge", "Sc", "Sc", "Ge", "Au", "Au", "Au", "Sc", "Sc", "Sc", "Au", "Au", "Au", "Sc", "Sc", "Sc", "Au", "Au", "Au", "Sc", "Sc", "Sc", "Au", "Au", "Au", "Sc", "Sc", "Sc"], "cartesian_positions_angstrom": [[-4.017, 6.96, -16.085], [-0.045, 4.641, -15.287], [4.039, 2.304, -15.283], [-1.17, 2.02, -14.45], [-1.683, 6.957, -14.482], [2.853, 4.956, -14.389], [0.965, 6.965, -13.662], [-2.5, 4.336, -13.678], [1.52, 2.632, -13.691], [0.033, 0.03, -12.858], [0.0, 4.638, -12.372], [4.011, 2.326, -12.347], [-0.828, 6.949, -11.137], [-1.585, 2.768, -11.139], [2.41, 4.203, -11.131], [4.988, 5.237, -10.884], [6.06, 0.017, -10.89], [1.004, 1.716, -10.858], [-4.011, 6.947, -8.704], [-0.016, 6.919, -8.7], [-1.955, 3.471, -8.696], [1.999, 3.517, -8.688], [4.029, 4.621, -7.793], [6.012, 1.159, -7.795], [2.02, 1.166, -7.797], [0.008, 4.639, -7.766], [2.007, 1.158, -5.325], [0.0, 4.634, -5.325], [6.02, 1.158, -5.325], [4.013, 4.634, -5.325], [4.013, 2.317, -4.506], [2.007, 5.793, -4.506], [0.0, 2.317, -4.506], [-2.007, 5.793, -4.506], [4.013, 2.317, -2.048], [2.007, 5.793, -2.048], [0.0, 2.317, -2.048], [-2.007, 5.793, -2.048], [-2.007, 3.476, -1.229], [-4.013, 6.951, -1.229], [2.007, 3.476, -1.229], [0.0, 6.951, -1.229], [6.02, 3.476, 1.229], [4.013, 6.951, 1.229], [2.007, 3.476, 1.229], [0.0, 6.951, 1.229], [0.0, 4.634, 2.048], [2.007, 1.158, 2.048], [4.013, 4.634, 2.048], [6.02, 1.158, 2.048], [0.0, 4.634, 4.506], [2.007, 1.158, 4.506], [4.013, 4.634, 4.506], [6.02, 1.158, 4.506], [2.007, 5.793, 5.325], [4.013, 2.317, 5.325], [-2.007, 5.793, 5.325], [0.0, 2.317, 5.325], [0.001, 2.3, 7.75], [1.84, 5.882, 7.806], [-1.939, 5.878, 7.779], [4.015, 2.258, 7.847], [2.002, 3.542, 8.594], [-4.056, 6.852, 8.58], [-1.937, 3.552, 8.59], [3.919, 0.044, 9.121], [4.109, 3.442, 10.58], [0.951, 1.767, 10.535], [1.28, 4.955, 10.936], [3.826, 6.18, 11.026], [-1.149, 3.439, 11.038], [-1.596, 5.987, 11.991], [6.018, 1.009, 12.123], [2.38, 2.901, 12.555], [0.69, 0.784, 13.358], [5.236, 3.373, 13.397], [0.668, 6.034, 13.536], [-0.107, 3.419, 13.97], [3.349, 5.367, 13.933], [3.458, 1.314, 14.481], [-1.911, 5.759, 14.974], [6.297, 1.028, 15.058], [2.169, 3.49, 15.678], [0.672, 5.834, 16.374], [0.816, 1.147, 16.345], [5.214, 3.399, 16.318], [-0.377, 3.48, 17.714], [3.585, 5.745, 16.819], [3.55, 1.26, 17.522], [6.279, 0.981, 18.374], [2.394, 3.703, 18.34], [-1.905, 5.804, 18.388], [0.86, 5.702, 19.554], [0.989, 1.305, 19.28], [4.914, 3.367, 19.442], [-0.573, 3.408, 20.524], [3.737, 6.01, 20.525], [3.62, 1.008, 20.486]]}, "structure_relaxed_in_r2scan": {"lattice_angstrom": [[8.027, 0.0, 0.0], [-4.013, 6.951, 0.0], [-1.73, -3.476, 37.066]], "species": ["Au", "Au", "Au", "Sc", "Sc", "Sc", "Au", "Au", "Au", "Ge", "Sc", "Sc", "Ge", "Ge", "Ge", "Sc", "Sc", "Sc", "Ge", "Ge", "Ge", "Ge", "Ge", "Ge", "Ge", "Ge", "Ge", "Ge", "Ge", "Ge", "Ge", "Ge", "Ge", "Ge", "Ge", "Ge", "Ge", "Ge", "Ge", "Ge", "Ge", "Ge", "Ge", "Ge", "Ge", "Ge", "Ge", "Ge", "Ge", "Ge", "Ge", "Ge", "Ge", "Ge", "Ge", "Ge", "Ge", "Ge", "Ge", "Ge", "Ge", "Ge", "Ge", "Ge", "Ge", "Ge", "Sc", "Sc", "Sc", "Ge", "Ge", "Sc", "Sc", "Ge", "Au", "Au", "Au", "Sc", "Sc", "Sc", "Au", "Au", "Au", "Sc", "Sc", "Sc", "Au", "Au", "Au", "Sc", "Sc", "Sc", "Au", "Au", "Au", "Sc", "Sc", "Sc"], "cartesian_positions_angstrom": [[-4.015, 6.973, -16.042], [-0.06, 4.64, -15.302], [4.047, 2.297, -15.282], [-1.198, 2.066, -14.484], [-1.637, 6.958, -14.504], [2.793, 4.87, -14.496], [1.06, 6.936, -13.643], [-2.566, 4.398, -13.666], [1.48, 2.573, -13.72], [-0.013, -0.032, -12.912], [-0.008, 4.612, -12.396], [3.997, 2.315, -12.374], [-0.84, 6.925, -11.127], [-1.593, 2.755, -11.094], [2.399, 4.183, -11.055], [4.959, 5.225, -10.901], [6.05, 0.001, -10.899], [0.999, 1.68, -10.93], [-3.993, 6.96, -8.732], [-0.027, 6.942, -8.695], [-1.925, 3.445, -8.674], [2.024, 3.544, -8.648], [4.063, 4.639, -7.802], [6.022, 1.147, -7.796], [2.015, 1.19, -7.802], [0.009, 4.66, -7.77], [2.007, 1.158, -5.325], [0.0, 4.634, -5.325], [6.02, 1.158, -5.325], [4.013, 4.634, -5.325], [4.013, 2.317, -4.506], [2.007, 5.793, -4.506], [0.0, 2.317, -4.506], [-2.007, 5.793, -4.506], [4.013, 2.317, -2.048], [2.007, 5.793, -2.048], [0.0, 2.317, -2.048], [-2.007, 5.793, -2.048], [-2.007, 3.476, -1.229], [-4.013, 6.951, -1.229], [2.007, 3.476, -1.229], [0.0, 6.951, -1.229], [6.02, 3.476, 1.229], [4.013, 6.951, 1.229], [2.007, 3.476, 1.229], [0.0, 6.951, 1.229], [0.0, 4.634, 2.048], [2.007, 1.158, 2.048], [4.013, 4.634, 2.048], [6.02, 1.158, 2.048], [0.0, 4.634, 4.506], [2.007, 1.158, 4.506], [4.013, 4.634, 4.506], [6.02, 1.158, 4.506], [2.007, 5.793, 5.325], [4.013, 2.317, 5.325], [-2.007, 5.793, 5.325], [0.0, 2.317, 5.325], [0.038, 2.242, 7.746], [1.79, 5.855, 7.801], [-1.936, 5.855, 7.791], [4.06, 2.249, 7.839], [2.01, 3.519, 8.6], [-4.093, 6.787, 8.564], [-1.871, 3.528, 8.608], [3.866, 0.063, 9.151], [4.133, 3.466, 10.538], [0.873, 1.786, 10.512], [1.292, 4.947, 10.953], [3.816, 6.179, 11.01], [-1.147, 3.492, 11.075], [-1.551, 6.095, 11.998], [6.0, 1.01, 12.166], [2.419, 2.832, 12.51], [0.684, 0.817, 13.366], [5.204, 3.377, 13.389], [0.672, 6.043, 13.539], [-0.112, 3.446, 13.959], [3.348, 5.406, 13.945], [3.468, 1.319, 14.541], [-1.927, 5.776, 14.938], [6.297, 1.053, 15.066], [2.152, 3.503, 15.653], [0.676, 5.852, 16.387], [0.83, 1.155, 16.346], [5.225, 3.435, 16.318], [-0.373, 3.491, 17.711], [3.585, 5.751, 16.796], [3.575, 1.278, 17.56], [6.302, 0.972, 18.364], [2.383, 3.722, 18.34], [-1.911, 5.826, 18.379], [0.835, 5.708, 19.576], [0.989, 1.32, 19.31], [4.918, 3.35, 19.381], [-0.588, 3.426, 20.495], [3.735, 5.98, 20.482], [3.625, 1.033, 20.466]]}}, {"contact_face": "(100)", "contact_strains_percent": [3.8, 2.7], "area_angstrom2": 97.6, "formula": "Au32Ge96Sc40", "electron_barrier_eV": 0.1, "hole_barrier_eV": 0.55, "interface_energy_J_per_m2": 0.05, "rough_electron_barriers_at_the_semiconductors_upper_and_lower_faces_from_the_field_in_its_middle_eV": [-0.04, 0.25], "depth_of_the_deepest_atom_whose_bonding_differs_from_the_bulks_angstrom": 4.1, "k_mesh": [4, 2, 1], "largest_force_eV_per_angstrom": 0.082, "relaxation_settled": true, "thickest_mixed_layer_angstrom": 2.5, "contact_atoms": 72, "contact_atoms_over_3.6_angstrom_from_the_semiconductors": 30, "structure_from_the_learned_potential": {"lattice_angstrom": [[0.0, 6.951, 0.0], [-14.047, -3.476, 0.0], [-6.329, 0.483, 36.586]], "species": ["Sc", "Sc", "Sc", "Sc", "Sc", "Sc", "Sc", "Sc", "Au", "Au", "Au", "Au", "Au", "Au", "Au", "Au", "Sc", "Ge", "Sc", "Sc", "Ge", "Ge", "Sc", "Sc", "Ge", "Ge", "Sc", "Ge", "Ge", "Ge", "Sc", "Sc", "Sc", "Ge", "Ge", "Ge", "Ge", "Ge", "Ge", "Ge", "Ge", "Ge", "Ge", "Ge", "Ge", "Ge", "Ge", "Ge", "Ge", "Ge", "Ge", "Ge", "Ge", "Ge", "Ge", "Ge", "Ge", "Ge", "Ge", "Ge", "Ge", "Ge", "Ge", "Ge", "Ge", "Ge", "Ge", "Ge", "Ge", "Ge", "Ge", "Ge", "Ge", "Ge", "Ge", "Ge", "Ge", "Ge", "Ge", "Ge", "Ge", "Ge", "Ge", "Ge", "Ge", "Ge", "Ge", "Ge", "Ge", "Ge", "Ge", "Ge", "Ge", "Ge", "Ge", "Ge", "Ge", "Ge", "Ge", "Ge", "Ge", "Ge", "Ge", "Ge", "Ge", "Ge", "Ge", "Ge", "Ge", "Ge", "Ge", "Ge", "Ge", "Ge", "Ge", "Ge", "Ge", "Sc", "Sc", "Sc", "Sc", "Sc", "Sc", "Sc", "Au", "Ge", "Au", "Au", "Ge", "Ge", "Ge", "Au", "Au", "Au", "Au", "Au", "Sc", "Sc", "Sc", "Sc", "Sc", "Sc", "Sc", "Sc", "Au", "Au", "Au", "Au", "Au", "Au", "Au", "Au", "Sc", "Sc", "Sc", "Sc", "Sc", "Sc", "Sc", "Sc", "Au", "Au", "Au", "Au", "Au", "Au", "Au", "Au"], "cartesian_positions_angstrom": [[-3.394, 5.312, -15.98], [-13.443, 1.936, -15.88], [-7.014, -1.261, -16.035], [-14.01, -1.63, -15.927], [-10.424, -1.506, -15.482], [-3.358, 1.88, -15.242], [-6.914, 1.937, -15.29], [-10.332, 2.016, -14.735], [-5.393, 4.078, -14.492], [-1.328, 3.847, -14.604], [-1.344, -0.241, -14.444], [-8.372, 4.134, -14.212], [-12.454, 3.866, -14.078], [-5.257, -0.12, -14.157], [-12.38, -0.127, -14.117], [-8.477, -0.016, -13.766], [-3.224, 4.612, -12.807], [-5.017, 2.184, -12.812], [-0.684, 1.884, -12.649], [-13.715, 1.735, -12.537], [-8.649, 2.286, -12.462], [-3.028, 0.542, -12.549], [-10.542, 4.319, -11.938], [-6.59, 4.307, -11.85], [-12.484, -0.582, -11.313], [-8.591, -0.994, -11.133], [-6.761, 0.944, -11.014], [-1.486, 3.837, -10.93], [-4.622, 6.166, -11.025], [-13.171, 3.82, -10.928], [-10.382, 1.041, -10.763], [-3.736, 2.376, -10.382], [-1.799, 6.456, -10.3], [-6.078, 3.506, -8.979], [-10.023, 3.514, -8.999], [-8.138, -0.059, -8.689], [-4.079, -0.0, -8.611], [-12.059, -0.043, -8.707], [-1.906, 3.623, -8.515], [-13.82, -3.369, -8.506], [-6.096, 1.242, -7.85], [-8.053, 4.549, -7.853], [-10.068, 1.248, -7.813], [-4.089, 4.603, -7.797], [-1.926, 1.228, -7.798], [-11.817, -2.276, -7.728], [-13.917, 1.233, -7.734], [-8.027, 4.634, -5.325], [-4.013, 4.634, -5.325], [-6.02, 1.158, -5.325], [0.0, 4.634, -5.325], [-2.007, 1.158, -5.325], [-10.033, 1.158, -5.325], [-12.04, -2.317, -5.325], [-6.02, -1.158, -4.506], [-2.007, 5.793, -4.506], [-4.013, 2.317, -4.506], [-12.04, 2.317, -4.506], [0.0, 2.317, -4.506], [-8.027, 2.317, -4.506], [-10.033, -1.158, -4.506], [-6.02, -1.158, -2.048], [-2.007, 5.793, -2.048], [-4.013, 2.317, -2.048], [-12.04, 2.317, -2.048], [0.0, 2.317, -2.048], [-8.027, 2.317, -2.048], [-10.033, -1.158, -2.048], [-4.013, 0.0, -1.229], [0.0, 6.951, -1.229], [-2.007, 3.476, -1.229], [-10.033, 3.476, -1.229], [-12.04, 0.0, -1.229], [-6.02, 3.476, -1.229], [-8.027, 0.0, -1.229], [-4.013, 0.0, 1.229], [0.0, 6.951, 1.229], [-2.007, 3.476, 1.229], [-10.033, 3.476, 1.229], [-12.04, 0.0, 1.229], [-6.02, 3.476, 1.229], [-8.027, 0.0, 1.229], [-2.007, 1.158, 2.048], [-12.04, -2.317, 2.048], [0.0, 4.634, 2.048], [-8.027, 4.634, 2.048], [-10.033, 1.158, 2.048], [-4.013, 4.634, 2.048], [-6.02, 1.158, 2.048], [-2.007, 1.158, 4.506], [-12.04, -2.317, 4.506], [0.0, 4.634, 4.506], [-8.027, 4.634, 4.506], [-10.033, 1.158, 4.506], [-4.013, 4.634, 4.506], [-6.02, 1.158, 4.506], [0.0, 2.317, 5.325], [-10.033, -1.158, 5.325], [-12.04, 2.317, 5.325], [-6.02, -1.158, 5.325], [-8.027, 2.317, 5.325], [-2.007, 5.793, 5.325], [-4.013, 2.317, 5.325], [-0.009, 2.271, 7.763], [-6.031, -1.086, 7.759], [-1.993, 5.779, 7.756], [-12.03, 2.257, 7.768], [-10.024, -1.172, 7.793], [-4.024, 2.379, 7.794], [-8.036, 2.334, 7.822], [-3.919, 0.071, 8.73], [-2.043, 3.519, 8.786], [-10.02, 3.52, 8.809], [-8.087, 0.022, 8.848], [-0.03, 6.838, 8.82], [-6.043, 3.529, 8.807], [-12.023, -0.144, 8.879], [-0.219, 2.159, 10.44], [-11.968, 2.195, 10.437], [-5.789, -0.955, 10.433], [-2.259, 5.788, 10.708], [-3.765, 2.342, 10.739], [-8.439, 2.263, 10.78], [-9.734, -1.204, 10.856], [-6.19, 3.653, 11.493], [-6.128, 1.142, 11.823], [-12.232, -0.498, 11.968], [-13.985, 2.985, 12.056], [-1.825, 1.215, 12.348], [-10.403, 1.224, 12.37], [-3.933, 4.522, 12.617], [-11.275, 3.83, 12.775], [-0.95, 3.84, 12.808], [-8.363, 4.518, 12.966], [-4.068, 0.248, 12.958], [-8.149, 0.423, 13.171], [-12.711, 1.564, 14.072], [-13.582, -1.921, 14.042], [-6.128, -1.088, 14.199], [-10.308, -0.921, 14.367], [-2.078, 5.949, 14.465], [-6.068, 2.515, 14.146], [-2.817, 2.54, 14.538], [-9.475, 2.577, 14.587], [-11.651, 3.777, 15.887], [-0.935, 0.71, 16.367], [-4.335, 0.52, 15.853], [-7.821, 0.703, 16.033], [-11.241, 0.872, 16.344], [-0.56, 3.744, 15.781], [-4.367, 4.397, 15.999], [-7.652, 4.218, 15.993], [-12.866, -1.228, 17.435], [-2.291, 2.633, 17.798], [-5.945, 2.452, 17.414], [-9.551, 2.534, 17.825], [-13.395, 2.177, 17.718], [-2.744, 5.993, 17.823], [-6.077, -0.911, 17.582], [-9.594, -1.11, 17.475], [-11.577, 3.918, 19.271], [-0.914, 0.58, 19.437], [-4.251, 0.961, 19.172], [-8.035, 0.596, 19.165], [-11.309, 0.89, 19.33], [-1.277, 4.574, 19.741], [-4.34, 3.972, 19.202], [-7.676, 4.316, 19.052]]}, "structure_relaxed_in_r2scan": {"lattice_angstrom": [[0.0, 6.951, 0.0], [-14.047, -3.476, 0.0], [-6.328, 0.514, 36.486]], "species": ["Sc", "Sc", "Sc", "Sc", "Sc", "Sc", "Sc", "Sc", "Au", "Au", "Au", "Au", "Au", "Au", "Au", "Au", "Sc", "Ge", "Sc", "Sc", "Ge", "Ge", "Sc", "Sc", "Ge", "Ge", "Sc", "Ge", "Ge", "Ge", "Sc", "Sc", "Sc", "Ge", "Ge", "Ge", "Ge", "Ge", "Ge", "Ge", "Ge", "Ge", "Ge", "Ge", "Ge", "Ge", "Ge", "Ge", "Ge", "Ge", "Ge", "Ge", "Ge", "Ge", "Ge", "Ge", "Ge", "Ge", "Ge", "Ge", "Ge", "Ge", "Ge", "Ge", "Ge", "Ge", "Ge", "Ge", "Ge", "Ge", "Ge", "Ge", "Ge", "Ge", "Ge", "Ge", "Ge", "Ge", "Ge", "Ge", "Ge", "Ge", "Ge", "Ge", "Ge", "Ge", "Ge", "Ge", "Ge", "Ge", "Ge", "Ge", "Ge", "Ge", "Ge", "Ge", "Ge", "Ge", "Ge", "Ge", "Ge", "Ge", "Ge", "Ge", "Ge", "Ge", "Ge", "Ge", "Ge", "Ge", "Ge", "Ge", "Ge", "Ge", "Ge", "Ge", "Ge", "Sc", "Sc", "Sc", "Sc", "Sc", "Sc", "Sc", "Au", "Ge", "Au", "Au", "Ge", "Ge", "Ge", "Au", "Au", "Au", "Au", "Au", "Sc", "Sc", "Sc", "Sc", "Sc", "Sc", "Sc", "Sc", "Au", "Au", "Au", "Au", "Au", "Au", "Au", "Au", "Sc", "Sc", "Sc", "Sc", "Sc", "Sc", "Sc", "Sc", "Au", "Au", "Au", "Au", "Au", "Au", "Au", "Au"], "cartesian_positions_angstrom": [[-3.404, 5.269, -15.969], [-13.45, 1.918, -15.828], [-7.012, -1.278, -16.006], [-14.005, -1.665, -15.874], [-10.407, -1.504, -15.458], [-3.36, 1.862, -15.241], [-6.911, 1.902, -15.268], [-10.35, 2.019, -14.749], [-5.395, 4.044, -14.51], [-1.344, 3.816, -14.59], [-1.363, -0.279, -14.379], [-8.371, 4.1, -14.214], [-12.428, 3.867, -14.038], [-5.208, -0.146, -14.139], [-12.361, -0.149, -14.065], [-8.449, -0.066, -13.69], [-3.273, 4.623, -12.81], [-5.031, 2.164, -12.808], [-0.686, 1.907, -12.618], [-13.718, 1.703, -12.532], [-8.655, 2.264, -12.477], [-3.012, 0.555, -12.51], [-10.48, 4.27, -11.915], [-6.591, 4.304, -11.893], [-12.369, -0.706, -11.364], [-8.546, -1.04, -11.054], [-6.76, 0.955, -11.029], [-1.524, 3.861, -10.942], [-4.642, 6.179, -11.043], [-13.196, 3.805, -10.916], [-10.338, 0.991, -10.758], [-3.753, 2.422, -10.403], [-1.832, 6.445, -10.26], [-6.114, 3.541, -8.981], [-10.04, 3.536, -9.004], [-8.154, -0.031, -8.669], [-4.098, 0.011, -8.635], [-12.078, 0.01, -8.725], [-1.928, 3.616, -8.52], [-13.854, -3.326, -8.491], [-6.101, 1.265, -7.85], [-8.083, 4.571, -7.839], [-10.09, 1.272, -7.806], [-4.106, 4.605, -7.805], [-1.957, 1.22, -7.779], [-11.837, -2.239, -7.741], [-13.95, 1.252, -7.742], [-8.027, 4.634, -5.325], [-4.013, 4.634, -5.325], [-6.02, 1.158, -5.325], [0.0, 4.634, -5.325], [-2.007, 1.158, -5.325], [-10.033, 1.158, -5.325], [-12.04, -2.317, -5.325], [-6.02, -1.158, -4.506], [-2.007, 5.793, -4.506], [-4.013, 2.317, -4.506], [-12.04, 2.317, -4.506], [0.0, 2.317, -4.506], [-8.027, 2.317, -4.506], [-10.033, -1.158, -4.506], [-6.02, -1.158, -2.048], [-2.007, 5.793, -2.048], [-4.013, 2.317, -2.048], [-12.04, 2.317, -2.048], [0.0, 2.317, -2.048], [-8.027, 2.317, -2.048], [-10.033, -1.158, -2.048], [-4.013, 0.0, -1.229], [0.0, 6.951, -1.229], [-2.007, 3.476, -1.229], [-10.033, 3.476, -1.229], [-12.04, 0.0, -1.229], [-6.02, 3.476, -1.229], [-8.027, 0.0, -1.229], [-4.013, 0.0, 1.229], [0.0, 6.951, 1.229], [-2.007, 3.476, 1.229], [-10.033, 3.476, 1.229], [-12.04, 0.0, 1.229], [-6.02, 3.476, 1.229], [-8.027, 0.0, 1.229], [-2.007, 1.158, 2.048], [-12.04, -2.317, 2.048], [0.0, 4.634, 2.048], [-8.027, 4.634, 2.048], [-10.033, 1.158, 2.048], [-4.013, 4.634, 2.048], [-6.02, 1.158, 2.048], [-2.007, 1.158, 4.506], [-12.04, -2.317, 4.506], [0.0, 4.634, 4.506], [-8.027, 4.634, 4.506], [-10.033, 1.158, 4.506], [-4.013, 4.634, 4.506], [-6.02, 1.158, 4.506], [0.0, 2.317, 5.325], [-10.033, -1.158, 5.325], [-12.04, 2.317, 5.325], [-6.02, -1.158, 5.325], [-8.027, 2.317, 5.325], [-2.007, 5.793, 5.325], [-4.013, 2.317, 5.325], [-0.008, 2.319, 7.753], [-6.022, -1.083, 7.756], [-1.99, 5.779, 7.752], [-12.047, 2.285, 7.756], [-10.034, -1.166, 7.794], [-4.048, 2.382, 7.79], [-8.035, 2.329, 7.809], [-3.905, 0.07, 8.728], [-2.055, 3.506, 8.779], [-10.03, 3.496, 8.772], [-8.081, 0.013, 8.837], [-0.031, 6.888, 8.746], [-6.063, 3.53, 8.798], [-12.023, -0.102, 8.856], [-0.21, 2.116, 10.461], [-11.976, 2.209, 10.473], [-5.79, -0.942, 10.451], [-2.226, 5.811, 10.726], [-3.758, 2.351, 10.778], [-8.442, 2.222, 10.788], [-9.765, -1.2, 10.854], [-6.217, 3.668, 11.48], [-6.135, 1.154, 11.804], [-12.238, -0.5, 12.018], [-13.974, 2.971, 12.121], [-1.805, 1.22, 12.369], [-10.409, 1.23, 12.379], [-3.939, 4.503, 12.606], [-11.279, 3.834, 12.78], [-0.906, 3.87, 12.794], [-8.381, 4.529, 12.963], [-4.064, 0.217, 12.911], [-8.142, 0.412, 13.16], [-12.7, 1.587, 14.123], [-13.594, -1.907, 14.057], [-6.132, -1.117, 14.184], [-10.297, -0.937, 14.375], [-2.121, 5.916, 14.505], [-6.046, 2.483, 14.154], [-2.802, 2.518, 14.534], [-9.48, 2.572, 14.569], [-11.684, 3.751, 15.899], [-0.943, 0.705, 16.35], [-4.342, 0.492, 15.804], [-7.852, 0.754, 16.042], [-11.191, 0.86, 16.336], [-0.56, 3.727, 15.743], [-4.347, 4.41, 15.994], [-7.606, 4.145, 15.985], [-12.851, -1.203, 17.386], [-2.265, 2.649, 17.795], [-5.912, 2.436, 17.38], [-9.496, 2.54, 17.793], [-13.41, 2.15, 17.687], [-2.756, 6.008, 17.818], [-6.061, -0.89, 17.541], [-9.566, -1.141, 17.446], [-11.607, 3.916, 19.177], [-0.873, 0.583, 19.376], [-4.211, 0.995, 19.166], [-8.038, 0.566, 19.14], [-11.279, 0.92, 19.29], [-1.283, 4.592, 19.712], [-4.384, 3.969, 19.135], [-7.602, 4.348, 18.983]]}}, {"contact_face": "(100)", "contact_strains_percent": [2.7, -1.2], "area_angstrom2": 69.7, "formula": "Au24Ge75Sc33", "electron_barrier_eV": 0.29, "hole_barrier_eV": 0.36, "interface_energy_J_per_m2": 0.17, "rough_electron_barriers_at_the_semiconductors_upper_and_lower_faces_from_the_field_in_its_middle_eV": [0.21, 0.37], "k_mesh": [4, 4, 1], "largest_force_eV_per_angstrom": 0.089, "relaxation_settled": true, "thickest_mixed_layer_angstrom": 4.0, "contact_atoms": 57, "contact_atoms_over_3.6_angstrom_from_the_semiconductors": 32, "structure_from_the_learned_potential": {"lattice_angstrom": [[0.0, 6.951, 0.0], [-10.033, -3.476, 0.0], [-1.713, 1.622, 40.216]], "species": ["Au", "Au", "Au", "Au", "Au", "Au", "Sc", "Sc", "Sc", "Sc", "Sc", "Ge", "Ge", "Ge", "Ge", "Sc", "Ge", "Ge", "Sc", "Ge", "Ge", "Ge", "Ge", "Ge", "Ge", "Ge", "Ge", "Ge", "Ge", "Ge", "Ge", "Ge", "Ge", "Ge", "Ge", "Ge", "Ge", "Ge", "Ge", "Ge", "Ge", "Ge", "Ge", "Ge", "Ge", "Ge", "Ge", "Ge", "Ge", "Ge", "Ge", "Ge", "Ge", "Ge", "Ge", "Ge", "Ge", "Ge", "Ge", "Ge", "Ge", "Ge", "Ge", "Ge", "Ge", "Ge", "Ge", "Ge", "Ge", "Ge", "Ge", "Ge", "Ge", "Ge", "Ge", "Ge", "Ge", "Ge", "Ge", "Sc", "Sc", "Ge", "Sc", "Ge", "Ge", "Ge", "Ge", "Ge", "Ge", "Ge", "Sc", "Sc", "Sc", "Sc", "Sc", "Ge", "Au", "Au", "Au", "Au", "Au", "Au", "Sc", "Sc", "Sc", "Sc", "Sc", "Sc", "Au", "Au", "Au", "Au", "Au", "Au", "Sc", "Sc", "Sc", "Sc", "Sc", "Sc", "Au", "Au", "Au", "Au", "Au", "Au", "Sc", "Sc", "Sc", "Sc", "Sc", "Sc"], "cartesian_positions_angstrom": [[-9.87, -3.154, -14.764], [-6.154, 3.795, -14.777], [-3.012, 4.023, -14.802], [-2.966, 0.555, -14.786], [-9.794, 0.729, -14.463], [-6.221, 0.734, -14.475], [-8.007, 2.559, -12.992], [-1.746, 5.801, -12.893], [-4.258, 2.334, -12.892], [-4.939, -1.416, -12.885], [-1.068, 2.064, -12.879], [-9.879, 0.737, -11.683], [-6.159, 0.732, -11.695], [-6.036, 3.72, -11.197], [-9.996, -3.24, -11.205], [-8.018, -1.209, -11.266], [-3.532, 0.301, -11.163], [-2.482, 3.777, -11.156], [-8.014, 2.054, -9.952], [-3.949, 0.014, -8.733], [-2.053, 3.492, -8.73], [-5.937, 3.481, -8.67], [-0.066, 6.954, -8.676], [-8.022, -0.187, -8.612], [-5.981, 1.093, -7.812], [-0.024, 4.572, -7.812], [-2.033, 1.199, -7.789], [-3.971, 4.674, -7.786], [-8.021, -2.44, -7.755], [-8.027, -2.317, -5.325], [-4.013, 4.634, -5.325], [-6.02, 1.158, -5.325], [0.0, 4.634, -5.325], [-2.007, 1.158, -5.325], [-6.02, -1.158, -4.506], [-2.007, 5.793, -4.506], [-4.013, 2.317, -4.506], [-8.027, 2.317, -4.506], [0.0, 2.317, -4.506], [-6.02, -1.158, -2.048], [-2.007, 5.793, -2.048], [-4.013, 2.317, -2.048], [-8.027, 2.317, -2.048], [0.0, 2.317, -2.048], [-4.013, 0.0, -1.229], [0.0, 6.951, -1.229], [-2.007, 3.476, -1.229], [-6.02, 3.476, -1.229], [-8.027, 0.0, -1.229], [-4.013, 0.0, 1.229], [0.0, 6.951, 1.229], [-2.007, 3.476, 1.229], [-6.02, 3.476, 1.229], [-8.027, 0.0, 1.229], [-2.007, 1.158, 2.048], [-8.027, -2.317, 2.048], [0.0, 4.634, 2.048], [-4.013, 4.634, 2.048], [-6.02, 1.158, 2.048], [-2.007, 1.158, 4.506], [-8.027, -2.317, 4.506], [0.0, 4.634, 4.506], [-4.013, 4.634, 4.506], [-6.02, 1.158, 4.506], [0.0, 2.317, 5.325], [-6.02, -1.158, 5.325], [-8.027, 2.317, 5.325], [-2.007, 5.793, 5.325], [-4.013, 2.317, 5.325], [-8.108, 2.284, 7.776], [-2.088, 5.844, 7.778], [-4.147, 2.328, 7.799], [-6.065, -1.173, 7.8], [-10.012, -1.181, 7.815], [-2.038, 3.473, 8.533], [-4.094, 0.029, 8.697], [-0.052, 6.858, 8.725], [-7.97, 0.052, 8.798], [-6.197, 3.442, 8.798], [-4.214, 4.614, 10.192], [-9.568, -1.417, 10.723], [-1.923, 3.37, 11.073], [-3.564, 0.972, 11.226], [-7.879, 1.144, 11.261], [-9.68, 2.848, 11.198], [-5.734, 2.667, 11.606], [-1.94, 5.708, 11.98], [-5.039, -1.111, 12.5], [-7.625, -1.171, 12.66], [-1.484, 1.836, 12.984], [0.084, 4.063, 13.388], [-3.684, 3.504, 13.504], [-6.27, 0.986, 13.75], [-9.361, -3.046, 13.742], [-3.0, -0.018, 14.185], [-6.575, 3.725, 14.036], [-8.111, -0.984, 15.412], [-1.139, 5.522, 15.653], [-1.403, 2.168, 15.63], [-8.233, 1.99, 15.61], [-4.988, -1.429, 15.449], [-4.525, 1.917, 15.816], [-3.058, 3.949, 17.096], [-6.454, 3.789, 17.048], [-9.768, -3.03, 17.167], [-3.071, 0.268, 17.344], [-6.395, 0.331, 17.279], [-9.697, 0.302, 17.236], [-1.504, 2.13, 18.858], [-4.729, 2.249, 18.834], [-8.096, 2.203, 18.828], [-1.286, 5.541, 18.92], [-4.814, -1.525, 18.973], [-7.961, -1.55, 18.917], [-3.038, 3.828, 20.576], [-6.444, 3.756, 20.62], [-9.767, -3.092, 20.594], [-3.021, 0.336, 20.578], [-6.372, 0.366, 20.554], [-9.692, 0.284, 20.527], [-1.248, 2.26, 22.378], [-4.623, 2.064, 22.248], [-8.192, 1.922, 22.239], [-1.239, 5.419, 22.191], [-4.79, -1.365, 22.232], [-8.128, -1.241, 22.346], [-3.0, 3.913, 23.941], [-6.394, 3.787, 23.837], [-9.722, -3.169, 23.898], [-2.997, 0.309, 23.827], [-6.408, 0.434, 23.947], [-9.723, 0.394, 24.383]]}, "structure_relaxed_in_r2scan": {"lattice_angstrom": [[0.0, 6.951, 0.0], [-10.033, -3.476, 0.0], [-1.684, 1.61, 40.089]], "species": ["Au", "Au", "Au", "Au", "Au", "Au", "Sc", "Sc", "Sc", "Sc", "Sc", "Ge", "Ge", "Ge", "Ge", "Sc", "Ge", "Ge", "Sc", "Ge", "Ge", "Ge", "Ge", "Ge", "Ge", "Ge", "Ge", "Ge", "Ge", "Ge", "Ge", "Ge", "Ge", "Ge", "Ge", "Ge", "Ge", "Ge", "Ge", "Ge", "Ge", "Ge", "Ge", "Ge", "Ge", "Ge", "Ge", "Ge", "Ge", "Ge", "Ge", "Ge", "Ge", "Ge", "Ge", "Ge", "Ge", "Ge", "Ge", "Ge", "Ge", "Ge", "Ge", "Ge", "Ge", "Ge", "Ge", "Ge", "Ge", "Ge", "Ge", "Ge", "Ge", "Ge", "Ge", "Ge", "Ge", "Ge", "Ge", "Sc", "Sc", "Ge", "Sc", "Ge", "Ge", "Ge", "Ge", "Ge", "Ge", "Ge", "Sc", "Sc", "Sc", "Sc", "Sc", "Ge", "Au", "Au", "Au", "Au", "Au", "Au", "Sc", "Sc", "Sc", "Sc", "Sc", "Sc", "Au", "Au", "Au", "Au", "Au", "Au", "Sc", "Sc", "Sc", "Sc", "Sc", "Sc", "Au", "Au", "Au", "Au", "Au", "Au", "Sc", "Sc", "Sc", "Sc", "Sc", "Sc"], "cartesian_positions_angstrom": [[-9.866, -3.162, -14.717], [-6.185, 3.793, -14.748], [-3.1, 4.088, -14.775], [-2.953, 0.581, -14.754], [-9.82, 0.748, -14.396], [-6.239, 0.768, -14.43], [-8.019, 2.527, -12.975], [-1.769, 5.87, -12.865], [-4.248, 2.404, -12.854], [-4.991, -1.395, -12.902], [-1.049, 2.07, -12.879], [-9.897, 0.8, -11.658], [-6.164, 0.783, -11.681], [-6.078, 3.766, -11.197], [-9.99, -3.2, -11.195], [-8.033, -1.132, -11.336], [-3.648, 0.309, -11.148], [-2.365, 3.782, -11.13], [-8.023, 2.081, -9.925], [-3.978, 0.002, -8.721], [-2.026, 3.479, -8.709], [-5.938, 3.48, -8.668], [-0.061, 6.952, -8.659], [-8.018, -0.198, -8.632], [-6.004, 1.085, -7.804], [0.004, 4.559, -7.799], [-2.043, 1.175, -7.79], [-3.959, 4.654, -7.787], [-8.015, -2.449, -7.744], [-8.027, -2.317, -5.325], [-4.013, 4.634, -5.325], [-6.02, 1.158, -5.325], [0.0, 4.634, -5.325], [-2.007, 1.158, -5.325], [-6.02, -1.158, -4.506], [-2.007, 5.793, -4.506], [-4.013, 2.317, -4.506], [-8.027, 2.317, -4.506], [0.0, 2.317, -4.506], [-6.02, -1.158, -2.048], [-2.007, 5.793, -2.048], [-4.013, 2.317, -2.048], [-8.027, 2.317, -2.048], [0.0, 2.317, -2.048], [-4.013, 0.0, -1.229], [0.0, 6.951, -1.229], [-2.007, 3.476, -1.229], [-6.02, 3.476, -1.229], [-8.027, 0.0, -1.229], [-4.013, 0.0, 1.229], [0.0, 6.951, 1.229], [-2.007, 3.476, 1.229], [-6.02, 3.476, 1.229], [-8.027, 0.0, 1.229], [-2.007, 1.158, 2.048], [-8.027, -2.317, 2.048], [0.0, 4.634, 2.048], [-4.013, 4.634, 2.048], [-6.02, 1.158, 2.048], [-2.007, 1.158, 4.506], [-8.027, -2.317, 4.506], [0.0, 4.634, 4.506], [-4.013, 4.634, 4.506], [-6.02, 1.158, 4.506], [0.0, 2.317, 5.325], [-6.02, -1.158, 5.325], [-8.027, 2.317, 5.325], [-2.007, 5.793, 5.325], [-4.013, 2.317, 5.325], [-8.072, 2.291, 7.772], [-2.066, 5.834, 7.769], [-4.105, 2.309, 7.774], [-6.034, -1.166, 7.798], [-10.008, -1.154, 7.832], [-2.054, 3.474, 8.555], [-4.052, 0.003, 8.699], [-0.033, 6.859, 8.692], [-7.943, 0.07, 8.835], [-6.138, 3.432, 8.717], [-4.279, 4.558, 10.24], [-9.592, -1.426, 10.745], [-1.947, 3.305, 11.096], [-3.608, 0.933, 11.296], [-7.918, 1.138, 11.326], [-9.741, 2.824, 11.206], [-5.838, 2.786, 11.804], [-1.987, 5.641, 12.017], [-5.023, -1.117, 12.496], [-7.654, -1.233, 12.632], [-1.486, 1.756, 13.009], [0.04, 4.012, 13.527], [-3.624, 3.492, 13.522], [-6.267, 0.885, 13.83], [-9.359, -3.08, 13.756], [-2.992, -0.044, 14.27], [-6.624, 3.63, 14.23], [-8.112, -0.958, 15.342], [-1.086, 5.591, 15.719], [-1.476, 2.25, 15.629], [-8.23, 1.996, 15.667], [-5.051, -1.539, 15.327], [-4.533, 1.97, 15.815], [-3.079, 4.025, 17.112], [-6.436, 3.818, 17.164], [-9.773, -2.976, 17.21], [-3.074, 0.299, 17.353], [-6.384, 0.31, 17.273], [-9.694, 0.275, 17.243], [-1.564, 2.181, 18.796], [-4.679, 2.268, 18.831], [-8.126, 2.19, 18.76], [-1.256, 5.512, 18.896], [-4.791, -1.478, 19.061], [-7.921, -1.518, 19.001], [-3.028, 3.84, 20.582], [-6.438, 3.732, 20.6], [-9.779, -3.092, 20.566], [-2.994, 0.325, 20.525], [-6.371, 0.4, 20.515], [-9.702, 0.265, 20.496], [-1.246, 2.269, 22.351], [-4.581, 2.029, 22.178], [-8.23, 1.915, 22.197], [-1.222, 5.391, 22.161], [-4.814, -1.325, 22.182], [-8.097, -1.244, 22.272], [-3.009, 3.922, 23.895], [-6.378, 3.788, 23.759], [-9.708, -3.141, 23.826], [-2.976, 0.3, 23.758], [-6.407, 0.456, 23.861], [-9.724, 0.401, 24.295]]}}, {"contact_face": "(100)", "contact_strains_percent": [6.5, -2.0], "area_angstrom2": 83.7, "formula": "Au28Ge89Sc38", "electron_barrier_eV": 0.18, "hole_barrier_eV": 0.47, "interface_energy_J_per_m2": 0.04, "rough_electron_barriers_at_the_semiconductors_upper_and_lower_faces_from_the_field_in_its_middle_eV": [0.04, 0.33], "depth_of_the_deepest_atom_whose_bonding_differs_from_the_bulks_angstrom": 4.1, "k_mesh": [4, 4, 1], "largest_force_eV_per_angstrom": 0.087, "relaxation_settled": true, "thickest_mixed_layer_angstrom": 3.5, "contact_atoms": 66, "contact_atoms_over_3.6_angstrom_from_the_semiconductors": 36, "structure_from_the_learned_potential": {"lattice_angstrom": [[-8.027, 0.0, 0.0], [2.007, -10.427, 0.0], [-1.682, 3.013, 39.633]], "species": ["Au", "Au", "Au", "Au", "Au", "Au", "Au", "Ge", "Sc", "Sc", "Sc", "Sc", "Sc", "Sc", "Ge", "Ge", "Ge", "Ge", "Ge", "Ge", "Ge", "Sc", "Sc", "Ge", "Ge", "Ge", "Ge", "Ge", "Ge", "Ge", "Ge", "Ge", "Ge", "Ge", "Ge", "Ge", "Ge", "Ge", "Ge", "Ge", "Ge", "Ge", "Ge", "Ge", "Ge", "Ge", "Ge", "Ge", "Ge", "Ge", "Ge", "Ge", "Ge", "Ge", "Ge", "Ge", "Ge", "Ge", "Ge", "Ge", "Ge", "Ge", "Ge", "Ge", "Ge", "Ge", "Ge", "Ge", "Ge", "Ge", "Ge", "Ge", "Ge", "Ge", "Ge", "Ge", "Ge", "Ge", "Ge", "Ge", "Ge", "Ge", "Ge", "Ge", "Ge", "Ge", "Ge", "Ge", "Ge", "Ge", "Ge", "Ge", "Ge", "Ge", "Ge", "Sc", "Sc", "Sc", "Ge", "Ge", "Ge", "Ge", "Ge", "Ge", "Ge", "Ge", "Sc", "Sc", "Sc", "Ge", "Sc", "Sc", "Sc", "Au", "Au", "Au", "Au", "Au", "Au", "Au", "Sc", "Sc", "Sc", "Sc", "Sc", "Sc", "Sc", "Au", "Au", "Au", "Au", "Au", "Au", "Au", "Sc", "Sc", "Sc", "Sc", "Sc", "Sc", "Sc", "Au", "Au", "Au", "Au", "Au", "Au", "Au", "Sc", "Sc", "Sc", "Sc", "Sc", "Sc", "Sc"], "cartesian_positions_angstrom": [[-2.385, -2.479, -14.835], [1.362, -8.098, -14.746], [-6.607, -1.011, -14.844], [-2.274, -9.738, -14.738], [-5.148, -3.773, -14.797], [-3.664, -6.981, -14.578], [-0.314, -5.449, -14.396], [0.152, -10.264, -13.527], [-2.726, -4.742, -13.036], [-0.252, -2.203, -12.957], [-1.34, -7.942, -12.714], [-4.878, -9.208, -12.863], [-5.958, -5.786, -12.882], [-4.463, -1.758, -12.814], [-0.417, -5.095, -11.594], [-3.766, -6.912, -11.605], [-6.346, -3.441, -11.194], [-2.265, -2.706, -11.155], [-2.62, -10.018, -11.104], [0.787, -7.474, -11.044], [-6.902, -0.798, -10.986], [0.176, -10.317, -10.809], [-4.054, -4.569, -10.119], [-3.914, -7.0, -8.852], [-7.927, -0.029, -8.694], [-2.036, -10.366, -8.664], [0.154, -6.99, -8.698], [-6.131, -3.484, -8.62], [-2.0, -3.366, -8.678], [-1.92, -5.803, -7.875], [-4.074, -2.267, -7.804], [-5.915, -5.829, -7.788], [0.033, -9.263, -7.781], [-4.004, -9.219, -7.78], [-0.022, -2.274, -7.738], [0.0, -2.317, -5.325], [0.0, -9.268, -5.325], [-4.013, -2.317, -5.325], [-4.013, -9.268, -5.325], [-6.02, -5.793, -5.325], [-2.007, -5.793, -5.325], [-6.02, -1.158, -4.506], [-6.02, -8.11, -4.506], [-2.007, -1.158, -4.506], [-2.007, -8.11, -4.506], [-4.013, -4.634, -4.506], [0.0, -4.634, -4.506], [-6.02, -1.158, -2.048], [-6.02, -8.11, -2.048], [-2.007, -1.158, -2.048], [-2.007, -8.11, -2.048], [-4.013, -4.634, -2.048], [0.0, -4.634, -2.048], [-4.013, 0.0, -1.229], [-4.013, -6.951, -1.229], [0.0, 0.0, -1.229], [0.0, -6.951, -1.229], [-2.007, -3.476, -1.229], [-6.02, -3.476, -1.229], [-4.013, 0.0, 1.229], [-4.013, -6.951, 1.229], [0.0, 0.0, 1.229], [0.0, -6.951, 1.229], [-2.007, -3.476, 1.229], [-6.02, -3.476, 1.229], [0.0, -9.268, 2.048], [-2.007, -5.793, 2.048], [-4.013, -9.268, 2.048], [-6.02, -5.793, 2.048], [0.0, -2.317, 2.048], [-4.013, -2.317, 2.048], [0.0, -9.268, 4.506], [-2.007, -5.793, 4.506], [-4.013, -9.268, 4.506], [-6.02, -5.793, 4.506], [0.0, -2.317, 4.506], [-4.013, -2.317, 4.506], [-6.02, -8.11, 5.325], [0.0, -4.634, 5.325], [-2.007, -8.11, 5.325], [-4.013, -4.634, 5.325], [-6.02, -1.158, 5.325], [-2.007, -1.158, 5.325], [-6.041, -8.116, 7.755], [-4.061, -4.513, 7.767], [-2.14, -8.164, 7.759], [-0.003, -4.569, 7.826], [-6.155, -1.275, 7.832], [-2.146, -1.127, 7.841], [-0.071, -6.94, 8.448], [-4.043, -6.867, 8.537], [-0.06, -0.042, 8.755], [-1.99, -3.414, 8.76], [-4.297, -0.05, 8.802], [-6.061, -3.497, 8.944], [-0.286, -9.319, 10.088], [-3.863, -5.049, 10.563], [-4.731, -8.366, 10.661], [0.657, -6.653, 10.788], [-2.039, -3.03, 11.253], [-0.183, -0.347, 11.403], [-2.567, -9.953, 11.447], [-5.885, -3.49, 11.57], [-1.03, -5.119, 12.12], [1.042, -8.616, 12.413], [-3.93, -6.717, 12.619], [-1.483, -7.682, 12.969], [-2.54, -0.538, 13.054], [0.11, -2.646, 13.107], [-5.163, -1.556, 13.076], [-6.372, -5.802, 13.132], [-3.549, -3.904, 13.402], [-4.495, -9.48, 13.468], [-0.786, -5.15, 14.854], [0.751, -8.043, 14.977], [-1.979, -9.421, 15.161], [-3.623, -6.87, 15.16], [-5.918, -3.821, 15.122], [-1.954, -2.359, 15.175], [-7.376, -0.932, 15.352], [-4.663, -1.533, 16.16], [-1.598, 0.077, 16.576], [-4.462, -9.039, 16.726], [-3.13, -4.502, 16.585], [-0.002, -3.202, 16.929], [-1.31, -7.305, 16.78], [-6.217, -6.078, 16.595], [-6.781, -0.992, 18.355], [-2.055, -9.828, 18.204], [1.275, -8.238, 18.466], [-5.389, -3.738, 18.262], [-2.567, -2.173, 18.133], [-3.917, -6.676, 18.232], [-0.201, -5.445, 18.641], [-4.58, -1.553, 20.0], [-1.408, -0.198, 19.872], [-4.318, -9.007, 19.952], [-2.757, -4.542, 19.858], [0.404, -3.098, 20.152], [-1.2, -7.665, 20.081], [-5.942, -6.053, 20.086], [-7.246, -0.72, 21.65], [-1.528, -9.922, 21.748], [1.231, -8.417, 21.675], [-4.963, -3.91, 21.616], [-2.11, -2.372, 21.648], [-3.404, -6.675, 21.711], [-0.637, -5.291, 21.746], [-4.601, -1.67, 23.296], [-1.397, -0.222, 23.477], [-4.168, -8.993, 23.123], [-2.826, -4.508, 23.482], [0.373, -3.031, 23.338], [-1.011, -7.59, 23.455], [-6.063, -6.03, 23.256]]}, "structure_relaxed_in_r2scan": {"lattice_angstrom": [[-8.027, 0.0, 0.0], [2.007, -10.427, 0.0], [-1.621, 3.005, 39.614]], "species": ["Au", "Au", "Au", "Au", "Au", "Au", "Au", "Ge", "Sc", "Sc", "Sc", "Sc", "Sc", "Sc", "Ge", "Ge", "Ge", "Ge", "Ge", "Ge", "Ge", "Sc", "Sc", "Ge", "Ge", "Ge", "Ge", "Ge", "Ge", "Ge", "Ge", "Ge", "Ge", "Ge", "Ge", "Ge", "Ge", "Ge", "Ge", "Ge", "Ge", "Ge", "Ge", "Ge", "Ge", "Ge", "Ge", "Ge", "Ge", "Ge", "Ge", "Ge", "Ge", "Ge", "Ge", "Ge", "Ge", "Ge", "Ge", "Ge", "Ge", "Ge", "Ge", "Ge", "Ge", "Ge", "Ge", "Ge", "Ge", "Ge", "Ge", "Ge", "Ge", "Ge", "Ge", "Ge", "Ge", "Ge", "Ge", "Ge", "Ge", "Ge", "Ge", "Ge", "Ge", "Ge", "Ge", "Ge", "Ge", "Ge", "Ge", "Ge", "Ge", "Ge", "Ge", "Sc", "Sc", "Sc", "Ge", "Ge", "Ge", "Ge", "Ge", "Ge", "Ge", "Ge", "Sc", "Sc", "Sc", "Ge", "Sc", "Sc", "Sc", "Au", "Au", "Au", "Au", "Au", "Au", "Au", "Sc", "Sc", "Sc", "Sc", "Sc", "Sc", "Sc", "Au", "Au", "Au", "Au", "Au", "Au", "Au", "Sc", "Sc", "Sc", "Sc", "Sc", "Sc", "Sc", "Au", "Au", "Au", "Au", "Au", "Au", "Au", "Sc", "Sc", "Sc", "Sc", "Sc", "Sc", "Sc"], "cartesian_positions_angstrom": [[-2.376, -2.508, -14.846], [1.3, -8.096, -14.761], [-6.58, -1.023, -14.767], [-2.254, -9.731, -14.809], [-5.158, -3.764, -14.779], [-3.684, -6.955, -14.606], [-0.322, -5.463, -14.418], [0.13, -10.337, -13.514], [-2.726, -4.765, -13.023], [-0.265, -2.219, -12.922], [-1.373, -7.947, -12.753], [-4.933, -9.164, -12.857], [-5.958, -5.81, -12.917], [-4.366, -1.67, -12.856], [-0.38, -5.15, -11.644], [-3.795, -6.913, -11.558], [-6.311, -3.476, -11.234], [-2.289, -2.728, -11.12], [-2.671, -9.992, -11.059], [0.742, -7.561, -11.059], [-6.906, -0.804, -10.994], [0.143, -10.332, -10.813], [-4.073, -4.588, -10.049], [-3.916, -6.998, -8.802], [-7.927, -0.01, -8.705], [-2.045, -10.359, -8.645], [0.161, -6.96, -8.727], [-6.135, -3.451, -8.623], [-2.002, -3.362, -8.662], [-1.917, -5.793, -7.867], [-4.073, -2.262, -7.796], [-5.92, -5.805, -7.788], [0.032, -9.233, -7.792], [-4.011, -9.219, -7.768], [-0.028, -2.25, -7.742], [0.0, -2.317, -5.325], [0.0, -9.268, -5.325], [-4.013, -2.317, -5.325], [-4.013, -9.268, -5.325], [-6.02, -5.793, -5.325], [-2.007, -5.793, -5.325], [-6.02, -1.158, -4.506], [-6.02, -8.11, -4.506], [-2.007, -1.158, -4.506], [-2.007, -8.11, -4.506], [-4.013, -4.634, -4.506], [0.0, -4.634, -4.506], [-6.02, -1.158, -2.048], [-6.02, -8.11, -2.048], [-2.007, -1.158, -2.048], [-2.007, -8.11, -2.048], [-4.013, -4.634, -2.048], [0.0, -4.634, -2.048], [-4.013, 0.0, -1.229], [-4.013, -6.951, -1.229], [0.0, 0.0, -1.229], [0.0, -6.951, -1.229], [-2.007, -3.476, -1.229], [-6.02, -3.476, -1.229], [-4.013, 0.0, 1.229], [-4.013, -6.951, 1.229], [0.0, 0.0, 1.229], [0.0, -6.951, 1.229], [-2.007, -3.476, 1.229], [-6.02, -3.476, 1.229], [0.0, -9.268, 2.048], [-2.007, -5.793, 2.048], [-4.013, -9.268, 2.048], [-6.02, -5.793, 2.048], [0.0, -2.317, 2.048], [-4.013, -2.317, 2.048], [0.0, -9.268, 4.506], [-2.007, -5.793, 4.506], [-4.013, -9.268, 4.506], [-6.02, -5.793, 4.506], [0.0, -2.317, 4.506], [-4.013, -2.317, 4.506], [-6.02, -8.11, 5.325], [0.0, -4.634, 5.325], [-2.007, -8.11, 5.325], [-4.013, -4.634, 5.325], [-6.02, -1.158, 5.325], [-2.007, -1.158, 5.325], [-6.039, -8.102, 7.747], [-4.059, -4.514, 7.764], [-2.125, -8.148, 7.747], [0.001, -4.55, 7.831], [-6.142, -1.269, 7.828], [-2.152, -1.114, 7.831], [-0.063, -6.923, 8.481], [-4.031, -6.87, 8.534], [-0.049, -0.034, 8.772], [-1.998, -3.398, 8.753], [-4.291, -0.017, 8.771], [-6.046, -3.49, 8.94], [-0.276, -9.314, 10.105], [-3.854, -5.082, 10.59], [-4.779, -8.362, 10.664], [0.72, -6.683, 10.815], [-2.084, -3.035, 11.239], [-0.185, -0.35, 11.43], [-2.568, -9.933, 11.426], [-5.881, -3.496, 11.573], [-0.976, -5.086, 12.093], [1.008, -8.623, 12.453], [-3.969, -6.752, 12.623], [-1.494, -7.641, 12.951], [-2.548, -0.536, 13.049], [0.128, -2.644, 13.127], [-5.166, -1.562, 13.093], [-6.382, -5.789, 13.172], [-3.563, -3.904, 13.411], [-4.505, -9.51, 13.472], [-0.798, -5.13, 14.83], [0.678, -8.003, 14.963], [-2.013, -9.408, 15.117], [-3.639, -6.843, 15.133], [-5.96, -3.795, 15.108], [-1.964, -2.353, 15.148], [-7.367, -0.946, 15.366], [-4.66, -1.519, 16.16], [-1.611, 0.097, 16.547], [-4.461, -9.032, 16.72], [-3.17, -4.486, 16.56], [-0.055, -3.22, 16.967], [-1.347, -7.301, 16.79], [-6.245, -6.071, 16.582], [-6.751, -1.008, 18.36], [-2.046, -9.843, 18.157], [1.273, -8.223, 18.465], [-5.39, -3.759, 18.273], [-2.595, -2.152, 18.098], [-3.983, -6.652, 18.187], [-0.139, -5.48, 18.672], [-4.555, -1.546, 20.004], [-1.382, -0.2, 19.839], [-4.31, -9.018, 19.901], [-2.711, -4.558, 19.807], [0.462, -3.108, 20.166], [-1.185, -7.686, 20.094], [-5.908, -6.088, 20.108], [-7.271, -0.706, 21.642], [-1.457, -9.958, 21.763], [1.248, -8.452, 21.687], [-4.895, -3.932, 21.578], [-2.069, -2.374, 21.616], [-3.38, -6.667, 21.704], [-0.652, -5.261, 21.734], [-4.607, -1.681, 23.275], [-1.361, -0.216, 23.494], [-4.138, -9.0, 23.079], [-2.814, -4.491, 23.439], [0.396, -3.037, 23.321], [-1.011, -7.577, 23.408], [-6.051, -6.045, 23.259]]}}], "notes_on_the_results": {"notes": ["at electron barriers under 0.28 eV the Fermi level is inside r²SCAN's own conduction band, whose electrons may hold the barrier up", "in all of its cells the two crystals have mixed, so the interface isn't abrupt: the barrier there is that of the mixed layer found, and not of the contact's own crystal and face, and the interface energy includes the heat of that reaction, as far as this thin cell and short search let it go", "the search could add or remove atoms at the chemical potentials given, as if from a reservoir, and the interface energy includes what that gained; had the two crystals been their only source, with pure elements left over, the same cells would give 0.81 J/m², or less if those elements reacted in turn"]}, "run_times": ["structure search with the learned potential PET-MAD, 7 runs (89 to 184 atoms): 331 to 890 s each on 16 vCPUs (AMD EPYC, Intel Xeon).", "r²SCAN relaxation in our DFT code, 4 runs (98 to 168 atoms): 170 to 302 s each on 16 vCPUs (AMD EPYC, Intel Xeon).", "r²SCAN single point in our DFT code (98 atoms): 835 s on 16 vCPUs (Intel Xeon).", "r²SCAN single point in our DFT code, 3 runs (132 to 168 atoms): 139 to 271 s each on 60 vCPUs (AMD EPYC, Intel Xeon)."]}